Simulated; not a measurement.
{"formula": "La2AuC2", "space_group": "C2/c", "property": "electric field gradients and quadrupole couplings", "method": {"name": "r²SCAN", "program": "dft", "known_error": "These runs use's own PAW data, which differ from the ground state's."}, "notes": ["The gradients are for atoms at rest. Vzz is the tensor's principal value of largest size. A coupling is the size of eQVzz/h, for the isotope's tabulated quadrupole moment Q (Stone, IAEA, INDC(NDS)-0833, 2021).", "Spin–orbit coupling is left out, which can move the gradients at and beside Au. In our tests it moved some heavy elements' by next to nothing, and Bi's in Bi₂Se₃ by over half."], "caution": "Some of these results are doubtful; see the notes after them.", "values": {"sites": {"La": {"Vzz_1e21_V_per_m2": 6.96, "asymmetry": 0.91, "isotope": "139La", "quadrupole_coupling_size_MHz": 34.7, "highest_NQR_line_MHz": 6.77}, "Au": {"Vzz_1e21_V_per_m2": 11.6, "asymmetry": 0.74, "Vzz_axis": "along a", "isotope": "197Au", "quadrupole_coupling_size_MHz": 154, "highest_NQR_line_MHz": 83.7}, "C": {"Vzz_1e21_V_per_m2": -4.9, "asymmetry": 0.03}}}, "structure": {"cell": {"a": 14.647, "b": 4.279, "c": 7.149, "beta": 102.77}, "sites": [["La", "8f", 0.1446, 0.1763, 0.1355], ["Au", "4e", 0, 0.6635, 0.25], ["C", "8f", 0.227, 0.3687, 0.5271]], "relaxed_in": "r²SCAN", "starting_structure": "a calculated one from the Alexandria database"}, "ground_state": {"method": "r²SCAN", "program": "dft", "energy_above_hull_meV_per_atom": 29, "magnetic_order": "none"}, "notes_on_the_results": {"notes": ["By Löwdin's projections in the DFT code, Au's d orbitals hold 9.68 electrons, and dxy + dx²−y² − (dxz + dyz)/2 − dz² is +0.01, with z along the axis of Vzz. These counts move charge from anions to cations, so they compare only between sites with like neighbours, and to about 0.03 electron. A positive imbalance makes Vzz more positive, but uneven p orbitals, which aren't counted, often outweigh it.", "The gradient at Au is less sure than the known error says. Those of linear gold(I) were 11 to 38% too small, and those of square-planar gold(III) up to 1.9 mm/s off, most of all where the measured one is near zero.", "At La and C, a coarser mesh of k-points may change the gradient by up to a quarter, or by 0.04 × 10²¹ V/m² where it is small.", "Where the asymmetry is near 1, Vzz's sign and axis say little."]}, "run_times": {"this_property": ["r²SCAN single point with electric field gradients (10 atoms, 1,920 k-points): 62 s on 16 vCPUs (Intel Xeon).", "r²SCAN single point with electric field gradients on a coarser k-mesh as a check (10 atoms, 972 k-points): 14 min on 4 vCPUs (Intel Xeon).", "r²SCAN single point (10 atoms, 432 k-points): 18 s on 16 vCPUs (AMD EPYC).", "Together these used 78 vCPU-minutes."]}}